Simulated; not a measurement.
{"formula": "LaGdO2Cl2", "space_group": "P4mm", "property": "electric field gradients and quadrupole couplings", "method": {"name": "r²SCAN", "program": "dft", "known_error": "In our tests on 74 crystals, none a known magnet or with a U, 83 quadrupole couplings lay typically 10% from the measured ones, but small ones can be far off, and in four salts with nearly degenerate d orbitals Fe's Mössbauer splittings were mostly 1.6 to 3 times too large."}, "notes": ["The gradients are for atoms at rest. Vzz is the tensor's principal value of largest size. A coupling is the size of eQVzz/h, for the isotope's tabulated quadrupole moment Q (Stone, IAEA, INDC(NDS)-0833, 2021). A site's number counts its element's sites in the structure's order.", "Spin–orbit coupling is left out, which can move the gradients at and beside Gd. In our tests it moved some heavy elements' by next to nothing, and Bi's in Bi₂Se₃ by over half.", "The gradient at Gd is less sure than the known error says: in our tests on three metals, Gd's was 0.4 to 1.6 times the measured one.", "The gradients are those of the magnetic state, whose order, uneven filling of the orbitals or slight distortion can give a site a gradient or an asymmetry that the structure's symmetry forbids. Where it makes a site's atoms differ, the largest is given. An NQR line leaves out the hyperfine field of that order, which would split it.", "The remaining notes are on the crystal's structure and ground state.", "The gap in r²SCAN is typically 20 to 30% too narrow, by our tests.", "r²SCAN can choose the wrong magnetic order, or give one to a crystal that really has none."], "values": {"sites": {"La": {"Vzz_1e21_V_per_m2": 2.71, "asymmetry": 0.0, "isotope": "139La", "quadrupole_coupling_size_MHz": 13.5, "highest_NQR_line_MHz": 2.89}, "Gd": {"Vzz_1e21_V_per_m2": 14.5, "asymmetry": 0.0, "isotope": "155Gd", "quadrupole_coupling_size_MHz": 444, "highest_NQR_line_MHz": 222}, "O": {"Vzz_1e21_V_per_m2": -1.14, "asymmetry": 0.78, "isotope": "17O", "quadrupole_coupling_size_MHz": 0.703, "highest_NQR_line_MHz": 0.193}, "Cl1": {"Vzz_1e21_V_per_m2": -1.57, "asymmetry": 0.0, "Vzz_axis": "along c (towards a neighbouring La)", "isotope": "35Cl", "quadrupole_coupling_size_MHz": 3.1, "highest_NQR_line_MHz": 1.55}, "Cl2": {"Vzz_1e21_V_per_m2": 0.47, "asymmetry": 0.0, "Vzz_axis": "along c (towards a neighbouring Gd)", "isotope": "35Cl", "quadrupole_coupling_size_MHz": 0.922, "highest_NQR_line_MHz": 0.461}}}, "structure": {"cell": {"a": 4.029, "c": 6.857}, "sites": [["La", "1a", 0, 0, 0], ["Gd", "1b", 0.5, 0.5, 0.3443], ["O", "2c", 0.5, 0, 0.1828], ["Cl", "1a", 0, 0, 0.541], ["Cl", "1b", 0.5, 0.5, 0.8013]], "relaxed_in": "r²SCAN", "starting_structure": "a calculated one from the Materials Project"}, "ground_state": {"method": "r²SCAN", "program": "dft", "energy_above_hull_meV_per_atom": 13, "magnetic_order": "antiferromagnetic"}, "notes_on_the_results": {"notes": ["By Löwdin's projections, Cl1's p orbital along the axis of Vzz holds 1.83 electrons, and the two across it 1.84 each on average; Cl2's p orbital along the axis of Vzz holds 1.82 electrons, and the two across it 1.83 each on average. These counts move charge from anions to cations, so they compare only between sites with like neighbours, and to about 0.03 electron. In our tests an imbalance of under 0.2 electron followed the gradient poorly."]}, "run_times": {"this_property": ["r²SCAN single point with electric field gradients (12 atoms, 192 k-points, spin-polarised): 1.9 min on 4 vCPUs (Intel Xeon).", "r²SCAN single point (12 atoms, 192 k-points, spin-polarised): 2.1 min on 4 vCPUs (Intel Xeon).", "Together these used 16 vCPU-minutes."]}}